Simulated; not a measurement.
{"formula": "KTl2RhCl6", "space_group": "P2_1/c", "property": "Bader charges", "method": {"name": "r²SCAN+rVV10, with Bader's analysis of the density", "program": "our DFT code", "known_error": "In our tests on over 100 crystals, our DFT code's and VASP's mean charges of an element differed by 0.01 e in the median, and by about 0.3 e at most, in perchlorates, where our DFT code's match a calculation with all the electrons."}, "notes": ["A Bader charge is not an oxidation state: in a salt it's usually smaller, and in an alloy it also counts how the atoms share the space.", "Our own script averages the atoms' charges, and gives any maximum of the density on a bond between two like atoms of a non-metal or metalloid to those atoms.", "The values leave out spin–orbit coupling.", "The remaining notes are on the crystal's structure and ground state.", "In our tests on compounds of Rh, Ir, Pd, Pt or Au with oxygen or a halogen, the gap in r²SCAN+rVV10 was typically 30 to 50% narrower than HSE06's, which may itself be too wide."], "values": {"mean_charges_e": {"K": 0.85, "Tl": 0.75, "Rh": 1.05, "Cl": -0.57}, "mean_basin_volumes_Å3": {"K": 19.9, "Tl": 31.2, "Rh": 13.2, "Cl": 29.3}}, "structure": {"cell": {"a": 6.766, "b": 7.785, "c": 12.154, "beta": 121.99}, "sites": [["K", "2a", 0, 0, 0], ["Tl", "4e", 0.2121, 0.0768, 0.7504], ["Rh", "2d", 0.5, 0, 0.5], ["Cl", "4e", 0.1765, 0.1539, 0.471], ["Cl", "4e", 0.2947, 0.739, 0.4504], ["Cl", "4e", 0.3705, 0.0346, 0.2801]], "relaxed_in": "r²SCAN+rVV10", "starting_structure": "a calculated one from the Alexandria database"}, "ground_state": {"method": "r²SCAN+rVV10", "program": "our DFT code", "energy_above_hull_meV_per_atom": 33, "magnetic_order": "none"}, "run_times": {"this_property": ["Our DFT code, r²SCAN+rVV10 single point with Bader charges (20 atoms, 72 k-points): 26 s on 16 vCPUs (Intel Xeon)."]}}